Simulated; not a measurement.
{"formula": "V3F10", "space_group": "Pmma", "property": "band gap", "method": {"name": "HSE06, without phonons or spin–orbit coupling", "program": "dft", "known_error": "In our tests HSE06 and r²SCAN disagreed on which magnets are half-metals, as on Co₂MnSi and Co₂FeSi, and we have no test of one spin's gap against measurement."}, "notes": ["HSE06 exaggerates a metal's splitting of the spins, and can make a half-metal of one that really has no such gap, or no moments.", "The calculation keeps the crystal's symmetry, so it could miss a gap that needs orbitals or charges to order, or atoms to pair.", "The remaining notes are on the crystal's structure and ground state.", "r²SCAN+U can choose the wrong magnetic order, or give one to a crystal that really has none."], "caution": "The crystal's structure or ground state is in some doubt; see the notes after the results.", "values": {"band_gap_eV": 0.0, "gap_of_one_spin_eV": 6.53, "sizes_of_the_largest_moments_within_atomic_spheres_μB": {"V": 1.38}}, "structure": {"cell": {"a": 7.481, "b": 7.089, "c": 6.323}, "sites": [["V", "2a", 0, 0, 0], ["V", "4h", 0, 0.2736, 0.5], ["F", "2c", 0, 0, 0.5], ["F", "2e", 0.25, 0, 0.0799], ["F", "4j", 0.0507, 0.5, 0.6655], ["F", "4k", 0.25, 0.271, 0.4225], ["F", "8l", 0.0508, 0.1904, 0.8016]], "relaxed_in": "r²SCAN+U (U = 1 eV on V)", "starting_structure": "a calculated one from the Materials Project"}, "ground_state": {"method": "r²SCAN+U", "program": "dft", "energy_above_hull_meV_per_atom": 55, "band_gap_eV": 0.0, "magnetic_order": "ferromagnetic"}, "notes_on_the_results": {"notes": ["It is a half-metal in HSE06: the minority spin has a gap of 6.53 eV, with the Fermi level about 3.6 eV above the gap's lower edge.", "In r²SCAN+U it is a half-metal too.", "The remaining notes are on the crystal's structure and ground state.", "The ground state's Fermi level lies about 0.4 eV below a gap of about 0.6 eV, with 2 holes between them for every 26 atoms.", "The crystal comes out as a metal with its U, which suits insulators: a U favours moments, and an order of charges or orbitals that would open a gap can be missed."]}, "run_times": {"this_property": ["HSE06 single point with band energies (26 atoms, 54 k-points, bands at 11 k-points, spin-polarised): 1.8 min on 16 vCPUs (AMD EPYC).", "HSE06 single point with band energies (26 atoms, 54 k-points, bands at 11 k-points, spin-polarised): 4.0 min on 32 vCPUs (Intel Xeon).", "PBEsol+U single point, 2 runs (26 atoms, 8 k-points, spin-polarised): 17 to 27 s each on 4 vCPUs (Intel Xeon).", "PBEsol+U search for the lowest filling of the orbitals (26 atoms, 8 k-points, spin-polarised, light settings): 2.6 min on 4 vCPUs (Intel Xeon).", "Together these used 2.8 vCPU-hours."]}}